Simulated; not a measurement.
{"formula": "NaBBr3", "space_group": "P2_1/c", "property": "band gap", "method": {"name": "HSE06, without phonons or spin–orbit coupling, but for the values that name the coupling", "program": "dft"}, "notes": ["HSE06's band edges were sought on its k-mesh, at points where the ground state's bands lie at or near their edges, and where its own levels pointed to a narrower gap. So a place that symmetry doesn't fix is usually taken from those bands, and is only rough.", "Coordinates of k are in the reciprocal axes of the conventional cell."], "values": {"band_gap_eV": 5.59, "gap_type": "indirect", "valence_top_at": "near k = (0, 0.41, 0)", "conduction_bottom_at": "zone-boundary point k = (0.5, 0, 0)", "least_direct_gap_eV": 5.79, "least_direct_gap_at": "near k = (0.33, 0, 0.08)", "band_gap_with_spin_orbit_eV": 5.56}, "structure": {"cell": {"a": 6.71, "b": 7.334, "c": 11.816, "beta": 123.68}, "sites": [["Na", "4e", 0.2142, 0.1084, 0.2578], ["B", "4e", 0.0976, 0.5848, 0.0479], ["Br", "4e", 0.082, 0.2022, 0.9315], ["Br", "4e", 0.2631, 0.6925, 0.9591], ["Br", "4e", 0.36, 0.0049, 0.7395]], "relaxed_in": "r²SCAN+rVV10", "starting_structure": "a calculated one from the Alexandria database"}, "ground_state": {"method": "r²SCAN+rVV10", "program": "dft", "energy_above_hull_meV_per_atom": 44, "band_gap_eV": 4.84, "magnetic_order": "none"}, "notes_on_the_results": {"notes": ["The gap with spin–orbit coupling is HSE06's, less the 0.03 eV that the coupling takes from the gap in r²SCAN on this structure."], "on_the_method": {"known_error": "In our tests on ten ionic halides to which it gave 4 to 6 eV, HSE06 was 1.1 to 2.6 eV narrower than the measured band gap."}}, "run_times": {"this_property": ["HSE06 single point with band energies (20 atoms, 12 k-points, bands at 8 k-points): 52 s on 16 vCPUs (Intel Xeon).", "r²SCAN single point (20 atoms, 24 k-points): 12 s on 4 vCPUs (Intel Xeon).", "r²SCAN single point (20 atoms, 90 k-points): 5 s on 16 vCPUs (AMD EPYC).", "r²SCAN single point with band energies, 2 runs (20 atoms, 24 k-points): 8 s (bands at 31 k-points) and 13 s (bands at 71 k-points) on 16 vCPUs (Intel Xeon).", "r²SCAN single point with band energies (20 atoms, 24 k-points, bands at 10 k-points): 16 s on 4 vCPUs (Intel Xeon).", "r²SCAN+SOC single point with band energies (20 atoms, 24 k-points, with a search for the band edges over many further k-points): 19 s on 16 vCPUs (Intel Xeon).", "Together these used 28 vCPU-minutes.", "Of these, the runs added for a study of the band edges with spin–orbit coupling (methods run: r²SCAN, r²SCAN+SOC) used 14 vCPU-minutes.", "A calculation may also rest on runs that weren't added for it."]}}